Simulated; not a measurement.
{"formula": "Sb5O7I", "space_group": "P2_1/c", "property": "relaxed structure and ground state", "method": {"name": "r²SCAN+rVV10", "program": "dft", "spin_orbit_shift_from": {"band gap": "r²SCAN+rVV10+SOC", "formation energy": "r²SCAN+rVV10+SOC"}, "in_general": "The crystal is relaxed with density functional theory in a plane-wave PAW code, using r²SCAN+rVV10, with spin. That is r²SCAN, a meta-GGA functional, with the nonlocal rVV10 term for dispersion forces. DFT starts from a learned potential's guess (PET-MAD or PET-OMat) where that lies near the starting structure, and from the starting structure too where the guess goes far. A few collinear magnetic orders are tried wherever a moment survives, and the relaxation keeps the starting symmetry unless such an order lowers it. All this is at 0 K, for perfectly ordered crystals, without zero-point energy, spin–orbit coupling or a Hubbard U."}, "caution": "Some of these results are doubtful; see the notes after them.", "structure": {"cell": {"a": 6.77, "b": 12.652, "c": 13.475, "beta": 121.19}, "sites": [["Sb", "4e", 0.0424, 0.2363, 0.0963], ["Sb", "4e", 0.3268, 0.241, 0.4332], ["Sb", "4e", 0.3263, 0.5506, 0.0814], ["Sb", "4e", 0.3308, 0.548, 0.5721], ["Sb", "4e", 0.3441, 0.7438, 0.2581], ["O", "4e", 0.0189, 0.6116, 0.5025], ["O", "4e", 0.102, 0.6709, 0.0418], ["O", "4e", 0.3383, 0.2479, 0.5869], ["O", "4e", 0.3964, 0.6681, 0.4948], ["O", "4e", 0.4578, 0.633, 0.7147], ["O", "4e", 0.4754, 0.6164, 0.004], ["O", "4e", 0.4804, 0.1383, 0.2766], ["I", "4e", 0.0318, 0.0051, 0.7446]], "relaxed_in": "r²SCAN+rVV10", "starting_structure": "a measured one from the Crystallography Open Database", "before_relaxation": {"space_group": "P2_1/c", "cell": {"a": 6.772, "b": 12.726, "c": 13.392, "beta": 120.1}, "sites": [["Sb", "4e", 0.0404, 0.2379, 0.0939], ["Sb", "4e", 0.3243, 0.2419, 0.4316], ["Sb", "4e", 0.3278, 0.5523, 0.0819], ["Sb", "4e", 0.3326, 0.5504, 0.5758], ["Sb", "4e", 0.3494, 0.7447, 0.2619], ["O", "4e", 0.0258, 0.6164, 0.5074], ["O", "4e", 0.0916, 0.6661, 0.0389], ["O", "4e", 0.3351, 0.2486, 0.5853], ["O", "4e", 0.4076, 0.6659, 0.4989], ["O", "4e", 0.4617, 0.6346, 0.7175], ["O", "4e", 0.4736, 0.62, 0.0048], ["O", "4e", 0.4847, 0.141, 0.2787], ["I", "4e", 0.0305, 0.0048, 0.746]]}}, "values": {"volume_Å3_per_atom": 18.99, "density_g_per_cm3": 5.7, "formation_energy_eV_per_atom": -1.347, "cohesive_energy_eV_per_atom": 4.07, "band_gap_eV": 2.98, "least_direct_gap_eV": 2.98, "formation_energy_with_spin_orbit_eV_per_atom": -1.332, "band_gap_with_spin_orbit_eV": 2.8, "magnetic_order": "none"}, "measured": ["Measured at an unlisted temperature: a = 6.772 Å, b = 12.726 Å, c = 13.392 Å and β = 120.10° (Krämer, Acta Crystallographica B 31, 234, 1975; COD 2106366). The relaxed volume is 1.1% smaller. In the measured cell, the relaxed fractional coordinates put every atom within 0.09 Å of its measured place."], "notes_on_the_results": {"notes": ["Relaxed Sb₅O₇I: space group P2_1/c, 52 atoms in the primitive cell, 18.99 Å³ per atom, 5.70 g/cm³", "Neighbours: Sb1 and Sb5 have 4 O (3 at 1.96 to 2.08 and 1 at 2.66 to 2.70 Å) [SbO₃ trigonal pyramid; more O from 2.96 Å]. Sb2, Sb3 and Sb4 have 3 O at 1.95 to 2.03 Å [SbO₃ trigonal pyramid]. O1, O5, O6 and O7 have 2 Sb at 1.95 to 2.00 Å (115 to 133° apart). O2 and O4 have 3 Sb (2 at 1.97 to 2.02 and 1 at 2.66 to 2.70 Å, the nearest two 126 to 129° apart). O3 has 3 Sb (1 at 2.03 and 2 at 2.08 Å). I has 6 O at 3.59 to 3.80 Å. The shortest Sb–Sb distance is 3.36 Å.", "The strongest bonds, judged by their lengths, form layers and single I atoms, and the shortest contact between those is O–O at 2.83 Å. That joins two of one kind of part, and not parts of different kinds.", "Formation energy: −1.347 eV per atom, from rhombohedral Sb (space group R-3m), O₂ molecules and solid I₂ (space group Cmce).", "Magnetism: no moments survive from a start with parallel spins.", "Band gap (r²SCAN+rVV10): 2.98 eV, direct, at Γ.", "Band gap in r²SCAN+rVV10, with spin–orbit coupling: 2.80 eV, against 2.98 eV without it. The edges weren't searched for, so the gap with it may be narrower. With it the gap is direct, or nearly so.", "In r²SCAN+rVV10 the coupling raises the formation energy by 0.015 eV per atom, to −1.332."], "on_the_method": {"caveats": ["The edges weren't searched for, so the gap with spin–orbit coupling may be narrower. With it the gap is direct, or nearly so."]}}, "run_times": {"this_calculation": ["The learned potential PET-MAD, first guess at the structure, which DFT may not use (52 atoms): 21 s on 4 vCPUs (AMD EPYC).", "r²SCAN+rVV10 single point, 2 runs (52 atoms, 12 k-points): 14 s and 24 s (spin-polarised) on 16 vCPUs (Intel Xeon).", "r²SCAN+rVV10 relaxation, 2 runs (52 atoms): 40 s (12 k-points, 9 steps) and 58 s (54 k-points, 2 steps) on 16 vCPUs.", "r²SCAN+rVV10 single point with band energies, 2 runs (52 atoms, 12 k-points): 33 s (bands at 26 k-points) and 62 s (bands at 52 k-points) on 16 vCPUs (AMD EPYC).", "r²SCAN+rVV10+SOC single point with band energies (52 atoms, 12 k-points, bands at 11 k-points): 76 s on 16 vCPUs (AMD EPYC).", "Together these used 83 vCPU-minutes."]}}